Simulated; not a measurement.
{"formula": "Li4Sn3O8", "space_group": "R-3m", "property": "electric field gradients and quadrupole couplings", "method": {"name": "r²SCAN", "program": "dft", "known_error": "In our tests on 74 crystals, 83 quadrupole couplings of various elements lay typically 10% from the measured ones, and within 25% four times in five, though small ones can be far off."}, "notes": ["The gradients are for atoms at rest. Vzz is the tensor's principal value of largest size. A coupling is the size of eQVzz/h, for the isotope's tabulated quadrupole moment Q (Stone, IAEA, INDC(NDS)-0833, 2021). A site's number counts its element's sites in the structure's order.", "Spin–orbit coupling is left out, which can move the gradients at and beside Sn. In our tests it moved some heavy elements' by next to nothing, and Bi's in Bi₂Se₃ by over half.", "The remaining notes are on the crystal's structure and ground state.", "The gap in r²SCAN is typically 20 to 30% too narrow, by our tests."], "values": {"sites": {"Li1": {"Vzz_1e21_V_per_m2": 0.015, "asymmetry": 0.0, "Vzz_axis": "along c", "isotope": "7Li", "quadrupole_coupling_size_MHz": 0.015, "highest_NQR_line_MHz": 0.007}, "Li2": {"Vzz_1e21_V_per_m2": 0.25, "asymmetry": 0.0, "Vzz_axis": "along c (towards a neighbouring Li)", "isotope": "7Li", "quadrupole_coupling_size_MHz": 0.238, "highest_NQR_line_MHz": 0.119}, "Li3": {"Vzz_1e21_V_per_m2": -0.043, "asymmetry": 0.0, "Vzz_axis": "along c (towards a neighbouring O)", "isotope": "7Li", "quadrupole_coupling_size_MHz": 0.041, "highest_NQR_line_MHz": 0.021}, "Sn": {"Vzz_1e21_V_per_m2": 11.1, "asymmetry": 0.09}, "O1": {"Vzz_1e21_V_per_m2": -2.92, "asymmetry": 0.0, "isotope": "17O", "quadrupole_coupling_size_MHz": 1.81, "highest_NQR_line_MHz": 0.542}, "O2": {"Vzz_1e21_V_per_m2": -6.54, "asymmetry": 0.48, "isotope": "17O", "quadrupole_coupling_size_MHz": 4.05, "highest_NQR_line_MHz": 1.17}}}, "structure": {"cell": {"a": 6.171, "c": 15.474}, "sites": [["Li", "3a", 0, 0, 0], ["Li", "3b", 0, 0, 0.5], ["Li", "6c", 0, 0, 0.3602], ["Sn", "9d", 0.5, 0, 0.5], ["O", "6c", 0, 0, 0.2389], ["O", "18h", 0.1602, 0.8398, 0.0954]], "relaxed_in": "r²SCAN", "starting_structure": "a calculated one, made by putting other elements into a structure from the Materials Project or the Crystallography Open Database and relaxing it with the learned potential PET-OMat"}, "ground_state": {"method": "r²SCAN", "program": "dft", "energy_above_hull_meV_per_atom": 56, "magnetic_order": "none"}, "run_times": {"this_property": ["r²SCAN single point with electric field gradients (15 atoms, 6×6×6 k-mesh): 14 s on 4 vCPUs (Intel Xeon)."]}}